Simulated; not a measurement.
{"formula": "MoSe2", "space_group": "P6_3/mmc", "property": "a dopant's or impurity's charge states, levels and formation energy", "of": {"defect": "Li on Mo's site"}, "series": ["Guests on Mo's site in MoSe2 (P6_3/mmc)", "Li on Mo's site in different crystals"], "results": {"r²SCAN+rVV10": {"method": {"name": "r²SCAN+rVV10 supercell at one k-point, searched from several starting structures in PBEsol, corrected for its size, and set against HSE06's band edges, with the energies of the states that are stable or nearly so from a larger supercell of 114 atoms at four k-points", "program": "VASP 6.6.1 for the supercells and the alignment of the band edges, and our DFT code for the host's permittivities, gap in HSE06 and competing phases, with our own scripts for the search, the relaxations and the size correction", "known_error": "As it's run here, against 16 measured levels of s and p elements on a site (12 in Si or Ge), this method was 0.09 eV off on average, or 7% of the gap (34% at worst), where guessing mid-gap is 31% off. That passed our mark. It gave no value for 2 more. The tests of the method as it's run here weren't blind: the calculation, and our rules for which values count, were refined after results on those cases had been seen, though nothing was fitted to them. Formation energies were checked only for 8 interstitial 3d metals in Si, and were 0.43 eV (16%) from measured ones on average, and mostly too low.", "formation_energies": "They are VASP's, all raised by 0.04 eV, which is our DFT code's difference from it on single points at a charge of −1, each with its own elements. That is because VASP's PAW files here are lighter."}, "values": {"host_band_gap_in_HSE06_eV": 1.39, "stable_charges": [1, 0, -1, -2], "further_charges_may_be_stable": true, "transition_levels": [{"charges": "+1/0", "above_valence_band_eV": 0.15, "below_conduction_band_eV": 1.24}, {"charges": "0/-1", "above_valence_band_eV": 0.26, "below_conduction_band_eV": 1.13}, {"charges": "-1/-2", "above_valence_band_eV": 0.81, "below_conduction_band_eV": 0.58}], "formation_energy_with_fermi_level_at_valence_band_top_eV": {"+1": 3.47, "0": 3.62, "-1": 3.88, "-2": 4.69}, "formation_energy_with_fermi_level_in_mid_gap_eV": 3.19, "growth_for_these_energies": {"favours_the_defect": "most", "chemical_potentials_from_elements_at_0_K_eV": {"Li": -2.13, "Mo": -2.27}, "in_equilibrium_with": ["elemental Se", "solid Li₂Se from the Materials Project"]}, "capture_of_a_carrier": {"check_of_the_relaxation_energy": {"method": "r²SCAN+rVV10 in VASP, on its own structures, corrected for each cell's size", "in_the_first_supercell_at_one_k_point_eV": 0.03, "in_114_atoms_with_four_k_points_eV": 0.04}, "charge_before": -2, "captures": "hole", "zero_phonon_line_eV": 0.81, "relaxation_energy_eV": 0.03, "mean_phonon_energy_meV": null, "huang_rhys_factor": null, "classical_barrier_to_nonradiative_capture_eV": null, "emission_peak_if_radiative_eV": 0.78, "emission_width_at_300_K_eV": 0.09}}, "bader_charges": {"method": "Bader's partition of r²SCAN+rVV10's density in our DFT code, on VASP's structures and spins, in units of e. They are usually much smaller than formal charges.", "by_the_cell's_charge": {"+1": {"guest": 0.87, "atom_that_it_replaces": 1.07, "nearest_neighbours": [{"element": "Se", "count": 6, "mean_charge": -0.54, "in_the_perfect_crystal": -0.53}]}, "0": {"guest": 0.87, "atom_that_it_replaces": 1.07, "nearest_neighbours": [{"element": "Se", "count": 6, "mean_charge": -0.56, "in_the_perfect_crystal": -0.53}]}, "−1": {"guest": 0.87, "atom_that_it_replaces": 1.07, "nearest_neighbours": [{"element": "Se", "count": 6, "mean_charge": -0.63, "in_the_perfect_crystal": -0.53}]}, "−2": {"guest": 0.87, "atom_that_it_replaces": 1.07, "nearest_neighbours": [{"element": "Se", "count": 6, "mean_charge": -0.67, "in_the_perfect_crystal": -0.53}]}, "−3": {"guest": 0.87, "atom_that_it_replaces": 1.07, "nearest_neighbours": [{"element": "Se", "count": 6, "mean_charge": -0.69, "in_the_perfect_crystal": -0.53}]}}}, "second_code": {"method": "Our DFT code repeated the stable states in r²SCAN+rVV10 as single points on VASP's structures and spins, with its own PAW files and its own energies of the elements. It then searched each for a lower electronic state, with the spin free and the atoms held. The structures, the band edges, any change in a larger supercell and any hydrogen-like estimate are taken from the first calculation, so those aren't checked.", "levels_above_valence_band": {"(+1/0)": {"VASP_eV": 0.15, "dft_eV": 0.15, "difference_as_percent_of_the_gap": -0.4}, "(0/−1)": {"VASP_eV": 0.26, "dft_eV": 0.27, "difference_as_percent_of_the_gap": 0.4}, "(−1/−2)": {"VASP_eV": 0.81, "dft_eV": 0.81, "difference_as_percent_of_the_gap": 0.0}}, "formation_energy_from_the_elements_in_mid_gap": {"VASP_eV": 3.28, "dft_eV": 3.32, "difference_as_percent": 1.1}, "search_by_charge": {"+1": "It found no state more than 0.05 eV lower.", "0": "It found no state more than 0.05 eV lower.", "−1": "It found no state more than 0.05 eV lower.", "−2": "It found no state more than 0.05 eV lower.", "−3": "It found no state more than 0.05 eV lower."}}}, "HSE06": {"method": {"name": "HSE06 supercell at one k-point, with the atoms relaxed from where r²SCAN+rVV10 left them after a search in PBEsol, and also from where the other hybrid did, and corrected for its size, with r²SCAN+rVV10's changes of energy in a larger supercell of 114 atoms at four k-points", "program": "Our DFT code, after the semilocal runs in VASP 6.6.1, with our own scripts for the search, the relaxations and the size correction", "known_error": "As it's run here, against 18 measured levels of s and p elements on a site (13 in Si or Ge), this method was 0.08 eV off on average, or 9% of the gap (36% at worst), and mostly too high, where guessing mid-gap is 32% off. That passed our mark. The tests of the method as it's run here weren't blind: the calculation, and our rules for which values count, were refined after results on those cases had been seen, though nothing was fitted to them."}, "values": {"host_band_gap_eV": 1.41, "stable_charges": [1, 0, -1, -2], "further_charges_may_be_stable": true, "transition_levels": [{"charges": "+1/0", "above_valence_band_eV": 0.08, "below_conduction_band_eV": 1.34}, {"charges": "0/-1", "above_valence_band_eV": 0.22, "below_conduction_band_eV": 1.19}, {"charges": "-1/-2", "above_valence_band_eV": 0.71, "below_conduction_band_eV": 0.7}], "capture_of_a_carrier": {"check_of_the_relaxation_energy": {"method": "r²SCAN+rVV10 in VASP, on its own structures, corrected for each cell's size", "in_the_first_supercell_at_one_k_point_eV": 0.03, "in_114_atoms_with_four_k_points_eV": 0.04}, "charge_before": -2, "captures": "hole", "zero_phonon_line_eV": 0.71, "relaxation_energy_eV": 0.05, "mean_phonon_energy_meV": null, "huang_rhys_factor": null, "classical_barrier_to_nonradiative_capture_eV": null, "emission_peak_if_radiative_eV": 0.67, "emission_width_at_300_K_eV": 0.12}}, "second_code": {"method": "For a random sample, VASP repeated this study in HSE06 with its own PAW files, from the same structures of r²SCAN's, which it relaxed. It shares the host's gap, the step from the supercell's k-point to the valence-band top, the permittivity and r²SCAN's changes in a larger supercell. It tried only the spins that r²SCAN had, and made no search for a lower state.", "levels_above_valence_band": {"(0/−1)": {"dft_eV": 0.22, "VASP_eV": 0.22, "difference_as_percent_of_the_gap": 0.4}, "(−1/−2)": {"dft_eV": 0.71, "VASP_eV": 0.72, "difference_as_percent_of_the_gap": 0.7}}, "differences": "The charges that come out stable in the supercell, before any doubt of them, are +1, 0, −1, −2, −3 in our DFT code, but 0, −1, −2, −3 in VASP.", "formation_energy_from_the_elements_in_mid_gap": {"dft_eV": 3.61, "VASP_eV": 3.65, "difference_as_percent": 1.1}}}, "DD-RSH-CAM": {"method": {"name": "DD-RSH-CAM supercell at one k-point, with the atoms relaxed from where r²SCAN+rVV10 left them after a search in PBEsol, and also from where the other hybrid did, and corrected for its size, with r²SCAN+rVV10's changes of energy in a larger supercell of 114 atoms at four k-points", "program": "Our DFT code, after the semilocal runs in VASP 6.6.1, with our own scripts for the search, the relaxations and the size correction", "known_error": "As it's run here, against 16 measured levels of s and p elements on a site (13 in Si or Ge), this method was 0.10 eV off on average, or 10% of the gap (42% at worst), and mostly too high, where guessing mid-gap is 31% off. That passed our mark. It gave no value for 2 more. The tests of the method as it's run here weren't blind: the calculation, and our rules for which values count, were refined after results on those cases had been seen, though nothing was fitted to them."}, "values": {"host_band_gap_eV": 1.38, "stable_charges": [1, 0, -1, -2], "further_charges_may_be_stable": true, "transition_levels": [{"charges": "+1/0", "above_valence_band_eV": 0.04, "below_conduction_band_eV": 1.34}, {"charges": "0/-1", "above_valence_band_eV": 0.24, "below_conduction_band_eV": 1.14}, {"charges": "-1/-2", "above_valence_band_eV": 0.71, "below_conduction_band_eV": 0.68}], "capture_of_a_carrier": {"check_of_the_relaxation_energy": {"method": "r²SCAN+rVV10 in VASP, on its own structures, corrected for each cell's size", "in_the_first_supercell_at_one_k_point_eV": 0.03, "in_114_atoms_with_four_k_points_eV": 0.04}, "charge_before": -2, "captures": "hole", "zero_phonon_line_eV": 0.71, "relaxation_energy_eV": 0.04, "mean_phonon_energy_meV": null, "huang_rhys_factor": null, "classical_barrier_to_nonradiative_capture_eV": null, "emission_peak_if_radiative_eV": 0.66, "emission_width_at_300_K_eV": 0.11}}, "second_code": {"method": "For a random sample, VASP repeated this study in DD-RSH-CAM with its own PAW files, from the same structures of r²SCAN's, which it relaxed. It shares the host's gap, the step from the supercell's k-point to the valence-band top, the permittivity and r²SCAN's changes in a larger supercell. It tried only the spins that r²SCAN had, and made no search for a lower state.", "levels_above_valence_band": {"(0/−1)": {"dft_eV": 0.24, "VASP_eV": 0.26, "difference_as_percent_of_the_gap": 1.4}, "(−1/−2)": {"dft_eV": 0.71, "VASP_eV": 0.71, "difference_as_percent_of_the_gap": 0.5}}, "differences": "The charges that come out stable in the supercell, before any doubt of them, are +1, 0, −1, −2, −3 in our DFT code, but 0, −1, −2, −3 in VASP."}}}, "agreement": "The functionals r²SCAN+rVV10, HSE06 and DD-RSH-CAM agree that this defect can turn positive (a donor level) or negative (an acceptor level), and that it is stable at a charge of +1, 0, −1 and −2. A level counts here however deep it is, and needn't dope the crystal. Further charges may be stable in each. Of the levels that can be compared, (+1/0) differs most: r²SCAN+rVV10, HSE06 and DD-RSH-CAM put it 11%, 6% and 3% of the way up their gaps, and differ by 8% of the gap. These results aren't independent: the hybrids start from r²SCAN+rVV10's structures and spins, or from each other's, and try no other charge, and r²SCAN+rVV10 takes HSE06's band edges. At a charge of +1 their spins differ, with a net moment of 0 μB in r²SCAN+rVV10, 2 μB in HSE06 and 0 μB in DD-RSH-CAM.", "formation_energy_from_the_elements_in_mid_gap": {"about": "The guest comes from its element at 0 K, and any atom that it replaces returns to its own, so no compound limits their chemical potentials. The Fermi level is in the middle of HSE06's gap, and each method has its own lowest charge there. The elements have r²SCAN's structures and magnetic orders in each method, but for weak moments and moves worth under 0.05 eV, and any change that r²SCAN found in a larger supercell is added in each. Unless it's noted otherwise, the r²SCAN and rev-vdW-DF2 values are VASP's, shifted by our DFT code's difference from it on single points in r²SCAN. The HSE06 value comes from the same code and supercells as its levels, with no dispersion forces. The rev-vdW-DF2 value comes from single points in VASP on r²SCAN's structures and spins, at each charge within 0.5 eV of the lowest in r²SCAN. HSE06's and rev-vdW-DF2's formation energies haven't been checked against measurements. HSE06's value rests on elemental Mo, and a hybrid is poorly suited to a metal with partly filled d bands.", "r²SCAN+rVV10": {"program": "VASP, shifted towards our DFT code", "charge": -1, "energy_eV": 3.32}, "HSE06": {"program": "our DFT code", "charge": -1, "energy_eV": 3.61, "by_charge_with_fermi_level_at_valence_band_top_eV": {"+1": 4.02, "0": 4.1, "−1": 4.32, "−2": 5.03}}, "rev-vdW-DF2": {"program": "VASP, shifted towards our DFT code", "charge": -1, "energy_eV": 3.22}, "agreement": {"on_the_sign": "they agree", "spread_eV": 0.39, "spread_as_percent_of_the_mean_size": 12}}, "explaining_quantities": {"about": "These are for the first supercell, and the charges that came out stable, except those whose energy is only an estimate. Each functional relaxes from the last one's structure, and stops once it's predicted to gain under 8 meV more (16 in r²SCAN, after its first step), so distances may be a few hundredths of an Å off its own minimum, or still the last one's. One k-point can split bonds that should be equal, by as much as 6% for a soft centre in a narrow gap, and so a splitting of that size doesn't show a real distortion. A guest's move off its site may be false too. Orbitals are Kohn–Sham ones at the supercell's one k-point, which misses the band edges, and count from that functional's own valence-band top with no correction for the cell's charge, so they aren't transition levels. The nearest atoms needn't all be bonded.", "host_band_edges_on_r²SCAN+rVV10's_structure_with_the_mean_potentials_aligned": {"r²SCAN+rVV10": {"valence_band_top_eV": 0.0, "conduction_band_bottom_eV": 0.98}, "HSE06": {"valence_band_top_eV": -0.24, "conduction_band_bottom_eV": 1.15}}, "host_static_permittivity_in_r²SCAN_principal_values": [6.8, 16.4, 16.4], "r²SCAN+rVV10": {"moments_and_shares": "within VASP's atomic spheres", "nearest_atoms_of_the_replaced_atom_Å": {"Se": [2.52, 2.52, 2.53, 2.53, 2.53, 2.53]}, "by_charge": {"+1": {"nearest_atoms_Å": {"Se": [2.54, 2.57, 2.58, 2.59, 2.6, 2.61]}, "guest_off_its_site_Å": 0.15, "largest_move_of_a_host_atom_Å": 0.14, "the_cell's_moment_μB": 0, "highest_filled_orbital": {"eV": -0.31, "percent_on_the_guest": 0}, "lowest_empty_orbital": {"eV": -0.09, "percent_on_the_guest": 0}}, "0": {"no_atom_moved_in_this_functional": true, "nearest_atoms_Å": {"Se": [2.55, 2.55, 2.56, 2.57, 2.6, 2.6]}, "guest_off_its_site_Å": 0.14, "largest_move_of_a_host_atom_Å": 0.11, "the_cell's_moment_μB": 3, "moment_on_the_guest_μB": 0.0, "highest_filled_orbital": {"eV": -0.11, "percent_on_the_guest": 0}, "lowest_empty_orbital": {"eV": 0.11, "percent_on_the_guest": 0}}, "-1": {"nearest_atoms_Å": {"Se": [2.56, 2.57, 2.58, 2.59, 2.6, 2.6]}, "guest_off_its_site_Å": 0.07, "largest_move_of_a_host_atom_Å": 0.09, "the_cell's_moment_μB": 2, "moment_on_the_guest_μB": 0.0, "highest_filled_orbital": {"eV": 0.21, "percent_on_the_guest": 0}, "lowest_empty_orbital": {"eV": 0.45, "percent_on_the_guest": 0}}, "-2": {"no_atom_moved_in_this_functional": true, "nearest_atoms_Å": {"Se": [2.57, 2.57, 2.58, 2.58, 2.58, 2.58]}, "guest_off_its_site_Å": 0.05, "largest_move_of_a_host_atom_Å": 0.08, "the_cell's_moment_μB": 3, "moment_on_the_guest_μB": 0.0, "highest_filled_orbital": {"eV": 0.51, "percent_on_the_guest": 0}, "lowest_empty_orbital": {"eV": 0.85, "percent_on_the_guest": 0}}, "-3": {"is_settled": false, "no_atom_moved_in_this_functional": true, "nearest_atoms_Å": {"Se": [2.56, 2.57, 2.58, 2.58, 2.58, 2.58]}, "guest_off_its_site_Å": 0.08, "largest_move_of_a_host_atom_Å": 0.11, "the_cell's_moment_μB": 2, "moment_on_the_guest_μB": 0.0, "highest_filled_orbital": {"eV": 0.78, "percent_on_the_guest": 0}, "lowest_empty_orbital": {"eV": 1.11, "percent_on_the_guest": 0}}}}, "HSE06": {"moments_and_shares": "Hirshfeld's and Voronoi's, in our DFT code", "nearest_atoms_of_the_replaced_atom_Å": {"Se": [2.51, 2.51, 2.51, 2.51, 2.52, 2.52]}, "by_charge": {"+1": {"nearest_atoms_Å": {"Se": [2.55, 2.56, 2.57, 2.57, 2.59, 2.6], "Mo": [3.17]}, "guest_off_its_site_Å": 0.18, "largest_move_of_a_host_atom_Å": 0.17, "the_cell's_moment_μB": 2, "moment_on_the_guest_μB": 0.02, "highest_filled_orbital": {"eV": -0.3, "percent_on_the_guest": 0}, "lowest_empty_orbital": {"eV": 0.17, "percent_on_the_guest": 2}}, "0": {"nearest_atoms_Å": {"Se": [2.54, 2.54, 2.55, 2.55, 2.59, 2.59]}, "guest_off_its_site_Å": 0.15, "largest_move_of_a_host_atom_Å": 0.11, "the_cell's_moment_μB": 3, "moment_on_the_guest_μB": 0.03, "highest_filled_orbital": {"eV": -0.26, "percent_on_the_guest": 2}, "lowest_empty_orbital": {"eV": 0.5, "percent_on_the_guest": 3}}, "-1": {"nearest_atoms_Å": {"Se": [2.56, 2.56, 2.57, 2.58, 2.59, 2.59]}, "guest_off_its_site_Å": 0.07, "largest_move_of_a_host_atom_Å": 0.1, "the_cell's_moment_μB": 2, "moment_on_the_guest_μB": 0.02, "highest_filled_orbital": {"eV": 0.23, "percent_on_the_guest": 3}, "lowest_empty_orbital": {"eV": 0.86, "percent_on_the_guest": 2}}, "-2": {"nearest_atoms_Å": {"Se": [2.56, 2.56, 2.56, 2.56, 2.57, 2.57]}, "guest_off_its_site_Å": 0.05, "largest_move_of_a_host_atom_Å": 0.08, "the_cell's_moment_μB": 3, "moment_on_the_guest_μB": 0.03, "highest_filled_orbital": {"eV": 0.52, "percent_on_the_guest": 2}, "lowest_empty_orbital": {"eV": 1.34, "percent_on_the_guest": 2}}, "-3": {"is_settled": false, "nearest_atoms_Å": {"Se": [2.55, 2.56, 2.56, 2.56, 2.57, 2.57]}, "guest_off_its_site_Å": 0.08, "largest_move_of_a_host_atom_Å": 0.12, "the_cell's_moment_μB": 2, "moment_on_the_guest_μB": 0.02, "highest_filled_orbital": {"eV": 0.88, "percent_on_the_guest": 2}, "lowest_empty_orbital": {"eV": 1.56, "percent_on_the_guest": 0}}}}, "DD-RSH-CAM": {"moments_and_shares": "Hirshfeld's and Voronoi's, in our DFT code", "nearest_atoms_of_the_replaced_atom_Å": {"Se": [2.51, 2.51, 2.52, 2.52, 2.52, 2.52]}, "by_charge": {"+1": {"nearest_atoms_Å": {"Se": [2.55, 2.57, 2.57, 2.58, 2.6, 2.6], "Mo": [3.17]}, "guest_off_its_site_Å": 0.19, "largest_move_of_a_host_atom_Å": 0.17, "the_cell's_moment_μB": 0, "highest_filled_orbital": {"eV": -0.28, "percent_on_the_guest": 1}, "lowest_empty_orbital": {"eV": 0.24, "percent_on_the_guest": 2}}, "0": {"nearest_atoms_Å": {"Se": [2.54, 2.54, 2.55, 2.55, 2.59, 2.59]}, "guest_off_its_site_Å": 0.15, "largest_move_of_a_host_atom_Å": 0.11, "the_cell's_moment_μB": 3, "moment_on_the_guest_μB": 0.03, "highest_filled_orbital": {"eV": -0.23, "percent_on_the_guest": 2}, "lowest_empty_orbital": {"eV": 0.52, "percent_on_the_guest": 3}}, "-1": {"nearest_atoms_Å": {"Se": [2.56, 2.56, 2.57, 2.58, 2.59, 2.59]}, "guest_off_its_site_Å": 0.07, "largest_move_of_a_host_atom_Å": 0.1, "the_cell's_moment_μB": 2, "moment_on_the_guest_μB": 0.02, "highest_filled_orbital": {"eV": 0.25, "percent_on_the_guest": 3}, "lowest_empty_orbital": {"eV": 0.85, "percent_on_the_guest": 2}}, "-2": {"nearest_atoms_Å": {"Se": [2.56, 2.56, 2.56, 2.56, 2.57, 2.57]}, "guest_off_its_site_Å": 0.05, "largest_move_of_a_host_atom_Å": 0.08, "the_cell's_moment_μB": 3, "moment_on_the_guest_μB": 0.02, "highest_filled_orbital": {"eV": 0.51, "percent_on_the_guest": 3}, "lowest_empty_orbital": {"eV": 1.32, "percent_on_the_guest": 2}}, "-3": {"is_settled": false, "nearest_atoms_Å": {"Se": [2.55, 2.56, 2.56, 2.56, 2.57, 2.57]}, "guest_off_its_site_Å": 0.08, "largest_move_of_a_host_atom_Å": 0.12, "the_cell's_moment_μB": 2, "moment_on_the_guest_μB": 0.02, "highest_filled_orbital": {"eV": 0.81, "percent_on_the_guest": 2}, "lowest_empty_orbital": {"eV": 1.56, "percent_on_the_guest": 0}}}}}, "structure": {"host": {"relaxed_in": "r²SCAN+rVV10", "relaxed_by": "our DFT code", "cell": {"a": 3.305, "c": 13.093}, "sites": [["Mo", "2c", "1/3", "2/3", 0.25], ["Se", "4f", "1/3", "2/3", 0.6234]], "starting_structure": "a calculated one from the Materials Project"}, "defect_in_r²SCAN+rVV10": {"supercell_vectors_Å": [[9.916, 0.0, 0.0], [4.958, 8.588, 0.0], [0.0, 0.0, 13.093]], "the_16_nearest_atoms_from_the_guest_by_charge_Å": {"+1": [["Se", -0.17, 1.91, -1.66], ["Se", 1.57, -1.16, 1.67], ["Se", -1.7, -1.08, -1.62], ["Se", -0.1, 1.94, 1.71], ["Se", 1.65, -1.12, -1.68], ["Se", -1.75, -1.01, 1.66], ["Mo", 1.5, 2.81, 0.04], ["Mo", 3.21, -0.17, -0.03], ["Mo", -1.78, 2.85, 0.0], ["Mo", -3.41, -0.12, 0.08], ["Mo", 1.61, -3.04, 0.04], ["Mo", -1.77, -2.98, -0.05], ["Se", 3.15, 1.78, -1.63], ["Se", 3.15, 1.77, 1.65], ["Se", -3.4, 1.78, -1.62], ["Se", -3.4, 1.83, 1.68]], "0": [["Se", -0.14, 1.92, 1.67], ["Se", -0.14, 1.93, -1.67], ["Se", 1.6, -1.12, -1.66], ["Se", 1.6, -1.12, 1.67], ["Se", -1.73, -1.04, 1.63], ["Se", -1.73, -1.04, -1.63], ["Mo", 1.51, 2.83, 0.0], ["Mo", 3.21, -0.13, 0.0], ["Mo", -1.76, 2.84, 0.0], ["Mo", 1.59, -3.0, 0.0], ["Mo", -3.42, -0.08, 0.0], ["Mo", -1.77, -2.98, 0.0], ["Se", 3.16, 1.81, 1.64], ["Se", 3.16, 1.81, -1.64], ["Se", -3.4, 1.83, 1.65], ["Se", -3.4, 1.83, -1.65]], "-1": [["Se", 1.64, -1.05, 1.66], ["Se", -0.08, 1.95, -1.67], ["Se", -0.05, 1.96, 1.67], ["Se", 1.67, -1.04, -1.68], ["Se", -1.72, -0.99, 1.67], ["Se", -1.71, -1.01, -1.68], ["Mo", 3.27, -0.09, -0.02], ["Mo", 1.55, 2.88, 0.0], ["Mo", -1.7, 2.89, 0.0], ["Mo", -3.36, -0.05, 0.02], ["Mo", 1.66, -2.93, 0.0], ["Mo", -1.73, -2.91, -0.02], ["Se", 3.22, 1.85, 1.63], ["Se", 3.22, 1.86, -1.64], ["Se", -3.34, 1.86, -1.64], ["Se", -0.06, -3.84, 1.63]], "-2": [["Se", 1.66, -1.02, 1.67], ["Se", -0.04, 1.95, 1.67], ["Se", 1.67, -1.02, -1.68], ["Se", -0.05, 1.95, -1.68], ["Se", -1.71, -0.99, 1.67], ["Se", -1.7, -0.99, -1.67], ["Mo", 1.6, 2.89, 0.0], ["Mo", 3.3, -0.07, -0.01], ["Mo", -1.68, 2.89, -0.01], ["Mo", 1.67, -2.91, 0.0], ["Mo", -3.37, -0.05, 0.0], ["Mo", -1.73, -2.91, -0.01], ["Se", 3.25, 1.87, 1.63], ["Se", 3.25, 1.87, -1.64], ["Se", -3.32, 1.88, 1.64], ["Se", -3.32, 1.88, -1.64]], "-3, not settled": [["Se", -0.08, 1.95, 1.66], ["Se", 1.66, -1.04, 1.66], ["Se", 1.66, -1.04, -1.68], ["Se", -1.72, -0.99, 1.64], ["Se", -1.72, -0.98, -1.65], ["Se", -0.07, 1.95, -1.68], ["Mo", 1.54, 2.93, -0.01], ["Mo", 3.31, -0.12, -0.01], ["Mo", -1.75, 2.89, -0.01], ["Mo", 1.65, -2.95, -0.01], ["Mo", -1.77, -2.92, 0.0], ["Mo", -3.42, -0.04, -0.01], ["Se", 3.18, 1.85, 1.61], ["Se", 3.18, 1.85, -1.63], ["Se", -0.06, -3.84, 1.63], ["Se", -0.07, -3.83, -1.64]]}}}, "notes": {"on all the methods": ["Charges from +1 to −5 were calculated, in a supercell of 54 atoms whose images lie 9.9 Å apart. There, at one mean-value k-point, away from Γ, VASP relaxed 62 defect structures with PBEsol, and then, with r²SCAN+rVV10, the best at each charge that the defect held. A relaxation stops, often at its first step in the second functional, once it is predicted to gain under 4 meV more in the first or 8 meV in the second (16 after its first step), and that gain is counted. One that runs out of steps may have up to 50 meV left. The size correction (after Kumagai and Oba) uses a static permittivity of 6.8 to 16.4 by axis. That correction takes the crystal as uniform, and served for the search's comparisons of sites, structures and spins in PBEsol and r²SCAN+rVV10, and for relaxation energies. For the formation energies and levels it was then replaced, in each functional and supercell, by a like correction for a Gaussian charge in a stack of dielectric slabs, one for each layer, with 0.6 Å of vacuum between them and the same overall permittivities. That includes a dipole across the nearest gap between layers, whose size was matched to the far atoms' potentials. None of the tests against measurements used the slabs. Of the structures in PBEsol, 32 began from random distortions, at charges of +1, 0, −1, −2, −3 and −4. Where PBEsol left other forms near the best there, the lowest few were relaxed in r²SCAN+rVV10 too. That stage found no clearly lower state that is counted. Since the first supercell's size can decide between close structures, one more of them, at a charge of +1, was relaxed in r²SCAN+rVV10 in a larger one too. That gave no usable energy.", "Only the nearest neighbours are listed, so longer bonds may be left out.", "Every value leaves out spin–orbit coupling, which in r²SCAN+rVV10 hardly changes the host's gap.", "The host was relaxed with its symmetry kept. On a coarser k-mesh that both codes took, VASP's gap with the supercell's PAW files differs from our DFT code's in HSE06 by −0.001 eV (−0.1%), and in DD-RSH-CAM by +0.014 eV (+1.0%).", "DD-RSH-CAM's share of exact exchange comes from the electronic permittivity in r²SCAN, and wasn't made self-consistent. Fitted to the screening in the random-phase approximation on r²SCAN's bands, its inverse range is 1.35 Å⁻¹.", "The search can still miss a lower structure. In 91 settled defects of a random sample, twelve further random starting structures at each charge that they held lowered the least energy at some Fermi level by over 0.1 eV in 11, in r²SCAN's first supercell. The median of those falls was 0.4 eV (17% of the gap), and the largest 1.9 eV. Counting unstable charges too, 27 of 424 states fell by over 0.1 eV. This record's values include no such further random structures.", "To scale any error here, 0.1 eV is 7.2% of this crystal's gap in HSE06. The tests and other runs of ours that the methods' notes cite mostly used earlier builds of the programs."], "on r²SCAN+rVV10": ["At a charge of −5, HSE06's search found another spin lower, by up to 0.35 eV. That may not have been run or counted in r²SCAN, so its energy there may be too high, and a level wrong or missing.", "Aligned by the mean electrostatic potential, HSE06's valence-band top lies 0.24 eV below r²SCAN+rVV10's, and its conduction-band bottom 0.18 eV above r²SCAN+rVV10's, whose gap is 0.98 eV with the supercell's settings. Unless it is said below, a deep level stays put while those edges move, so its depth changes by that edge's shift.", "With r²SCAN+rVV10, VASP also relaxed the states that are stable or nearly so in a larger supercell, of 114 atoms whose images lie 14.4 Å apart, and corrected them likewise. That changed their energies by +0.04 eV at +1, +0.12 eV at 0, −0.10 eV at −1, −0.15 eV at −2, −0.18 eV at −3 and −0.29 eV at −4. In that cell they and the perfect crystal were last relaxed with four k-points in place of one, which by itself changed their energies by up to 0.02 eV. The results include those changes, while the structures and the relaxation that follows a capture are the first cell's. Any other charge takes the change of the nearest one that was repeated. Counting from the valence-band top, the first cell alone gave (+1/0) at 0.07 eV; (0/−1) at 0.48 eV; (−1/−2) at 0.86 eV; (−2/−3) at 1.31 eV. Not all of that is settled. A still larger cell might move (0/−1) by up to as much again, either way.", "Where one more hole or electron leaves the structure and the other spins much as they were, the number of such carriers that are taken to move with their band edge grows by at most one, and beyond the stable charges it doesn't fall. ", "At a charge of −3, with two unpaired electrons and 77% of the atoms' spin on four Mo, it has 6 Se at 2.57 Å, where Mo had 6 Se at 2.53 Å. At a charge of −2, with three unpaired electrons and 86% of the atoms' spin on six Mo, it has 6 Se at 2.58 Å, where Mo had 6 Se at 2.53 Å. At a charge of −1, with two unpaired electrons and 64% of the atoms' spin on three Mo, it has 6 Se at 2.56 to 2.60 Å, where Mo had 6 Se at 2.53 Å. At a charge of 0, with three unpaired electrons and 75% of the atoms' spin on four Mo and two Se, it has 6 Se at 2.55 to 2.60 Å, where Mo had 6 Se at 2.53 Å. At a charge of +1, it has 6 Se at 2.54 to 2.61 Å, where Mo had 6 Se at 2.53 Å.", "At a charge of −2 the defect can capture a hole from the valence-band top, which frees 0.81 eV. The atoms then move, by 0.9 amu^½ Å in mass-weighted distance, and give 0.03 eV to phonons, so the emission peaks at 0.78 eV. They relax too little within the cell for the phonons' energy to be told from noise, but by a classical estimate the band is 0.09 eV wide at half its height at 300 K. As it came, that energy is 28 meV, for a Huang–Rhys factor of 1.0, which is only for information. The two states' parabolas cross 5.3 eV up, which is the classical barrier to capture without light. Any error in HSE06's gap passes into these energies. With so little relaxation the barrier can't be told from noise either. In our tests of an earlier version of this method in GaN, emission peaks were 0.15 to 0.9 eV too low, or 4 to 26% of its gap.", "Each layer's mean position in its plane was held, since in a supercell one defect can make whole layers slide, as it couldn't in a large crystal. The spin isn't settled, since in the first supercell, with one unpaired electron the charge of 0 lies only about 0.07 eV higher than with three; and with no unpaired electrons the charge of −1 lies only about 0.06 eV higher than with two; and with one unpaired electron the charge of −2 lies only about 0.07 eV higher than with three; and with no unpaired electrons the charge of −3 lies only about 0.09 eV higher than with two.", "At a charge of −3 the last electron lies on the host, is repelled by the defect, and is bound by less than the conduction-band bottom moves from r²SCAN to HSE06, so that charge isn't counted. Whether a charge more negative than −2 is stable isn't known, since that turns on an energy that this method can't give.", "These numbers aren't settled, and are only for information. With the Fermi level at the valence-band top, the formation energy came out at 5.98 eV at a charge of −3, 7.61 eV at −4 and 9.81 eV at −5. Counted from the valence-band top, the runs put the level (−2/−3) at 1.29 eV.", "The level (+1/0) lies inside r²SCAN's own valence band, and would leave the gap if it moved with that edge to HSE06's. The charge 0 is stable by only 0.05 eV, which is within this method's error, so it may not be stable at all.", "The chemical potentials rest on energies at 0 K in r²SCAN+rVV10, by our DFT code, of the elements, the host and any competing phases, each relaxed within its symmetry and searched for lower magnetic states in small cells. Those phases were picked from lists of known and predicted crystals by earlier calculations and learned potentials' estimates, so one may have been missed. Unmeasured cells that seem to be only the host with a little of the guest weren't counted.", "This Li has no valence electron left to give once the defect's charge is −3, so at +1 the further holes are on the host's atoms."], "on HSE06": ["Our DFT code then relaxed the perfect cell and twelve of the defect's structures in HSE06, on the same lattice but without dispersion forces. The perfect cell's atoms moved by up to 0.02 Å, which gained 0.16 eV, and the defect's structures were given the same moves beforehand. The valence-band top and the gap of 1.41 eV are HSE06's by our DFT code for the crystal's own cell, whose atoms were relaxed likewise, but on a k-mesh and with its symmetry kept. That widened the gap by 0.02 eV.", "A charge of −3 isn't counted, since in r²SCAN the last carrier at −3 lies on the host, and is repelled by the defect.", "At each structure's end our DFT code searched for a lower electronic state, with the net spin free. The atoms were held in that search, so it can miss a state that is lower only once they have moved. At a charge of +1 the state that counts is that search's, with two unpaired electrons, and lies 0.04 eV below the state with no net spin from which the search began, which is part of its gain on relaxing. At a charge of −4 it found a state 0.03 eV lower, with a net moment of 1.0 μB, which isn't counted, since the host's atoms take moments in it. At a charge of −5 the state that counts is that search's, with two unpaired electrons, and lies 0.35 eV below the state with no net spin from which the search began, which is part of its gain on relaxing.", "At a charge of +1 the defect was also relaxed from the structure and spin that it has in DD-RSH-CAM, which gave the state that counts, whose gain on relaxing is from there.", "With r²SCAN+rVV10, VASP also relaxed the states that are stable or nearly so in a larger supercell, of 114 atoms whose images lie 14.4 Å apart, and corrected them likewise. That changed their energies by +0.04 eV at +1, +0.12 eV at 0, −0.10 eV at −1, −0.15 eV at −2, −0.18 eV at −3 and −0.29 eV at −4. In that cell they and the perfect crystal were last relaxed with four k-points in place of one, which by itself changed their energies by up to 0.02 eV. HSE06 wasn't run in that cell, and its energies at those charges are given the same changes. A still larger cell might move a level by up to as much again, either way. Any other charge takes the change of the nearest one that was repeated.", "As the Fermi level rises through the gap, the defect's charge seems to go from +1 to 0, then −1, then −2, then −3. (+1/0) lies 0.08 eV above the valence-band top and 1.34 eV below the conduction-band bottom. (0/−1) lies 0.22 eV above the valence-band top and 1.19 eV below the conduction-band bottom. (−1/−2) lies 0.71 eV above the valence-band top and 0.70 eV below the conduction-band bottom. (−2/−3) isn't settled, and came out 1.23 eV above the valence-band top and 0.18 eV below the conduction-band bottom.", "Counting from the valence-band top, the study from r²SCAN+rVV10's energies, in HSE06's gap of 1.39 eV on r²SCAN's structure, has (+1/0) at 0.15 eV; (0/−1) at 0.26 eV; (−1/−2) at 0.81 eV; (−2/−3) at 1.29 eV. Not all of that study's levels are settled.", "At a charge of −3, with two unpaired electrons and 76% of the atoms' spin on five Mo, it has 6 Se at 2.56 Å, where Mo had 6 Se at 2.51 Å. At a charge of −2, with three unpaired electrons and 80% of the atoms' spin on six Mo, it has 6 Se at 2.56 Å, where Mo had 6 Se at 2.51 Å. At a charge of −1, with two unpaired electrons and 75% of the atoms' spin on four Mo, it has 6 Se at 2.56 to 2.59 Å, where Mo had 6 Se at 2.51 Å. At a charge of 0, with three unpaired electrons and 75% of the atoms' spin on four Mo and two Se, it has 6 Se at 2.54 to 2.59 Å, where Mo had 6 Se at 2.51 Å. At a charge of +1, with two unpaired electrons and 62% of the atoms' spin on two Mo and two Se, it has 6 Se at 2.55 to 2.60 Å, where Mo had 6 Se at 2.51 Å.", "The defect's own relaxation in HSE06 gained 0.05 eV at +1, 0.02 eV at 0, 0.01 eV at −1, 0.01 eV at −2, 0.01 eV at −3, 0.02 eV at −4 and 0.35 eV at −5.", "At a charge of −2 the defect can capture a hole from the valence-band top, which frees 0.71 eV. The atoms then move, by 1.0 amu^½ Å in mass-weighted distance, and give 0.05 eV to phonons, so the emission peaks at 0.67 eV. They relax too little within the cell for the phonons' energy to be told from noise, but by a classical estimate the band is 0.12 eV wide at half its height at 300 K. As it came, that energy is 26 meV, for a Huang–Rhys factor of 1.8, which is only for information. The two states' parabolas cross 2.4 eV up, which is the classical barrier to capture without light. Any error in HSE06's gap passes into these energies. With so little relaxation the barrier can't be told from noise either. This hybrid's light, as it's calculated here, wasn't checked against measurement.", "Each layer's mean position in its plane was held, since in a supercell one defect can make whole layers slide, as it couldn't in a large crystal. That near the conduction-band bottom, and at so high a charge, (−2/−3) may not lie in the gap at all, given the error of the correction for the cell's size.", "The charge 0 is stable by only 0.07 eV, which is within this method's error, so it may not be stable at all. The level (+1/0) lies so near the valence-band top that the charge +1 may not be stable.", "The search can miss holes that are trapped on separate anions, and the hybrid was given a further start for them only where its notes say so, on one choice of atoms. So a state with several holes may lie lower than any here, by some tenths of an eV or more, which would move or add levels on the valence band's side."], "on DD-RSH-CAM": ["Our DFT code then relaxed the perfect cell and twelve of the defect's structures in DD-RSH-CAM, on the same lattice but without dispersion forces. The perfect cell's atoms moved by up to 0.02 Å, which gained 0.14 eV, and the defect's structures were given the same moves beforehand. The valence-band top and the gap of 1.38 eV are DD-RSH-CAM's by our DFT code for the crystal's own cell, whose atoms were relaxed likewise, but on a k-mesh and with its symmetry kept. That widened the gap by 0.02 eV. DD-RSH-CAM's share of exact exchange falls from 100% at short range to 8% at long range, which is the inverse of the crystal's electronic permittivity, and is half way between at 0.4 Å. Where a band edge is made of d levels whose shell isn't full, DD-RSH-CAM's gap can be far too wide: by 1 to 3 eV in the monoxides from MnO to NiO (Liu et al., 2020, J. Phys.: Condens. Matter 32, 015502). In our tests it is 0.7 eV too wide in TiO₂, whose shell is empty, and in LiCoO₂, whose cobalt has no moment, it is 6.5 eV where HSE06 gives 4.2.", "A charge of −3 isn't counted, since in r²SCAN the last carrier at −3 lies on the host, and is repelled by the defect.", "At each structure's end our DFT code searched for a lower electronic state, with the net spin free. The atoms were held in that search, so it can miss a state that is lower only once they have moved. At a charge of +1 the state that counts is that search's, with opposed moments and no net spin, and lies 0.06 eV below the state with no net spin from which the search began, which is part of its gain on relaxing. At a charge of −5 it found a state 0.26 eV lower, with a net moment of 2.0 μB, which isn't counted, since the host's atoms take moments in it.", "At a charge of +1 the defect was also relaxed from the structure and spin that it has in HSE06, which gave no clearly lower state that it holds tightly.", "With r²SCAN+rVV10, VASP also relaxed the states that are stable or nearly so in a larger supercell, of 114 atoms whose images lie 14.4 Å apart, and corrected them likewise. That changed their energies by +0.04 eV at +1, +0.12 eV at 0, −0.10 eV at −1, −0.15 eV at −2, −0.18 eV at −3 and −0.29 eV at −4. In that cell they and the perfect crystal were last relaxed with four k-points in place of one, which by itself changed their energies by up to 0.02 eV. DD-RSH-CAM wasn't run in that cell, and its energies at those charges are given the same changes. A still larger cell might move a level by up to as much again, either way. Any other charge takes the change of the nearest one that was repeated.", "As the Fermi level rises through the gap, the defect's charge seems to go from +1 to 0, then −1, then −2, then −3. (+1/0) lies 0.04 eV above the valence-band top and 1.34 eV below the conduction-band bottom. (0/−1) lies 0.24 eV above the valence-band top and 1.14 eV below the conduction-band bottom. (−1/−2) lies 0.71 eV above the valence-band top and 0.68 eV below the conduction-band bottom. (−2/−3) isn't settled, and came out 1.23 eV above the valence-band top and 0.16 eV below the conduction-band bottom.", "Counting from the valence-band top, the study from r²SCAN+rVV10's energies, in HSE06's gap of 1.4 eV, has (+1/0) at 0.15 eV; (0/−1) at 0.26 eV; (−1/−2) at 0.81 eV; (−2/−3) at 1.29 eV. That puts (+1/0) 1.24 eV, (0/−1) 1.13 eV, (−1/−2) 0.58 eV and (−2/−3) 0.11 eV below HSE06's conduction-band bottom. Not all of that study's levels are settled.", "At a charge of −3, with two unpaired electrons and 84% of the atoms' spin on six Mo, it has 6 Se at 2.56 Å, where Mo had 6 Se at 2.51 Å. At a charge of −2, with three unpaired electrons and 80% of the atoms' spin on six Mo, it has 6 Se at 2.56 Å, where Mo had 6 Se at 2.51 Å. At a charge of −1, with two unpaired electrons and 65% of the atoms' spin on three Mo, it has 6 Se at 2.56 to 2.59 Å, where Mo had 6 Se at 2.51 Å. At a charge of 0, with three unpaired electrons and 74% of the atoms' spin on four Mo and two Se, it has 6 Se at 2.54 to 2.59 Å, where Mo had 6 Se at 2.51 Å. At a charge of +1, it has 6 Se at 2.55 to 2.60 Å, where Mo had 6 Se at 2.51 Å.", "The defect's own relaxation in DD-RSH-CAM gained 0.07 eV at +1, 0.01 eV at 0, 0.01 eV at −1, 0.01 eV at −2, 0.01 eV at −3, 0.02 eV at −4 and 0.01 eV at −5.", "At a charge of −2 the defect can capture a hole from the valence-band top, which frees 0.71 eV. The atoms then move, by 1.0 amu^½ Å in mass-weighted distance, and give 0.04 eV to phonons, so the emission peaks at 0.66 eV. They relax too little within the cell for the phonons' energy to be told from noise, but by a classical estimate the band is 0.11 eV wide at half its height at 300 K. As it came, that energy is 26 meV, for a Huang–Rhys factor of 1.7, which is only for information. The two states' parabolas cross 2.5 eV up, which is the classical barrier to capture without light. Any error in DD-RSH-CAM's gap passes into these energies. With so little relaxation the barrier can't be told from noise either. This hybrid's light, as it's calculated here, wasn't checked against measurement.", "Each layer's mean position in its plane was held, since in a supercell one defect can make whole layers slide, as it couldn't in a large crystal. That near the conduction-band bottom, and at so high a charge, (−2/−3) may not lie in the gap at all, given the error of the correction for the cell's size.", "The charge 0 is stable by only 0.10 eV, which is within this method's error, so it may not be stable at all. The level (+1/0) lies so near the valence-band top that the charge +1 may not be stable.", "The search can miss holes that are trapped on separate anions, and the hybrid was given a further start for them only where its notes say so, on one choice of atoms. So a state with several holes may lie lower than any here, by some tenths of an eV or more, which would move or add levels on the valence band's side.", "This Li has no valence electron left to give once the defect's charge is −3, so at +1 the further holes are on the host's atoms."]}, "run_times": ["HSE06 single point, with a search for lower states, in our DFT code, 2 runs (54 atoms): 609 to 751 s each on 8 vCPUs (Intel Xeon).", "HSE06 relaxation, with a search for lower states, in our DFT code, 13 runs (54 atoms): 668 to 5,292 s each on 8 vCPUs (AMD EPYC, Intel Xeon).", "HSE06 band edges of the host in our DFT code (6 atoms): 7 s on 16 vCPUs (AMD EPYC).", "HSE06 relaxation of the host's own cell in our DFT code (6 atoms): 10 s on 8 vCPUs (AMD EPYC).", "HSE06 band edges of the host in our DFT code (6 atoms): 25 s on 8 vCPUs (Intel Xeon).", "DD-RSH-CAM single point, with a search for lower states, in our DFT code, 2 runs (54 atoms): 1,008 to 1,337 s each on 8 vCPUs (Intel Xeon).", "DD-RSH-CAM relaxation, with a search for lower states, in our DFT code, 13 runs (54 atoms): 394 to 6,293 s each on 8 vCPUs (AMD EPYC, Intel Xeon).", "DD-RSH-CAM band edges of the host in our DFT code (6 atoms): 7 s on 16 vCPUs (AMD EPYC).", "DD-RSH-CAM relaxation of the host's own cell in our DFT code (6 atoms): 13 s on 8 vCPUs (AMD EPYC).", "DD-RSH-CAM band edges of the host in our DFT code (6 atoms): 30 s on 8 vCPUs (Intel Xeon).", "HSE06 single point of a reference in our DFT code, 2 runs (1 atoms): 7 to 11 s each on 8 vCPUs (AMD EPYC).", "r²SCAN+rVV10 single point, with a search for lower states, in our DFT code, 6 runs (54 atoms): 140 to 999 s each on 8 vCPUs (AMD EPYC, Intel Xeon).", "r²SCAN+rVV10 single point of a reference in our DFT code, 2 runs (1 atoms): 4 to 7 s each on 8 vCPUs (AMD EPYC, Intel Xeon)."]}